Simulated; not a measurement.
{"formula": "PbHfS3", "space_group": "Pnma", "property": "Seebeck coefficient against doping and temperature", "of": {"carriers": "holes"}, "method": {"name": "Boltzmann equation at a constant relaxation time, on r²SCAN's bands with spin–orbit coupling", "program": "The DFT code and BoltzTraP2 26.3.1", "known_error": "In our only tests with gaps over 1 eV in r²SCAN, on three oxides and TiCoSb, whose gaps reach 2.2 eV, it fell short of all 14 measured coefficients, typically by a third. Our checks add no k-points between the lines that a note describes, so a value can occasionally be off by several times what they show, above all where many bands cross near an edge, as in a supercell."}, "notes": ["Each mass is that of one parabolic band with as many holes and the same conductivity or Seebeck coefficient.", "The values without an axis are for grains of all orientations side by side.", "While one sign of carrier conducts, the coefficient depends on how the relaxation time changes with energy, and not on its length. The second set of values has scattering in proportion to the density of states, which in doped crystals missed measurements by more, nearly always falling short, and sometimes had the wrong sign.", "The highest power factor is sought among the dopings of 10¹⁷ to 10²¹ per cm³ that give the coefficient the carriers' own sign, and leave the Fermi level within 0.5 eV of the gap.", "Doping only moves the Fermi level in the static crystal's bands, which is crude at 10²¹ per cm³. Phonon drag and polarons are left out, and whether the crystal can be so doped or so heated isn't calculated."], "caution": "The crystal's structure or ground state is in some doubt; see the notes after the results.", "values": {"net_doping_per_cm3": [1e+18, 1e+19, 1e+20, 1e+21], "seebeck_coefficient_microvolt_per_K": {"300 K": [556, 360, 181, 43], "600 K": [650, 452, 258, 86], "900 K": [699, 501, 305, 126]}, "seebeck_coefficient_with_scattering_by_density_of_states_microvolt_per_K": {"300 K": [488, 293, 126, 19], "600 K": [596, 398, 209, 47], "900 K": [647, 450, 255, 75]}, "seebeck_coefficient_by_axis_microvolt_per_K": {"a": {"300 K": [541, 345, 173, 34], "600 K": [640, 443, 250, 71], "900 K": [685, 487, 290, 105]}, "b": {"300 K": [576, 380, 196, 51], "600 K": [667, 469, 274, 98], "900 K": [716, 518, 322, 140]}, "c": {"300 K": [544, 346, 156, null], "600 K": [607, 408, 211, 57], "900 K": [657, 459, 263, 106]}}, "conductivity_over_relaxation_time_1e18_per_ohm_m_s": {"300 K": [0.025, 0.25, 2.3, 18], "600 K": [0.021, 0.21, 2.0, 16], "900 K": [0.018, 0.18, 1.8, 15]}, "conductivity_over_relaxation_time_by_axis_1e18_per_ohm_m_s": {"a": {"300 K": [0.032, 0.32, 2.7, 20], "600 K": [0.024, 0.24, 2.3, 17], "900 K": [0.02, 0.2, 1.9, 15]}, "b": {"300 K": [0.032, 0.32, 3.2, 30], "600 K": [0.031, 0.31, 3.1, 28], "900 K": [0.029, 0.29, 2.9, 26]}, "c": {"300 K": [0.011, 0.11, 1.0, null], "600 K": [0.0073, 0.072, 0.67, 3.1], "900 K": [0.0051, 0.051, 0.48, 2.9]}}, "undoped_seebeck_coefficient_microvolt_per_K": {"900 K": -282}, "undoped_seebeck_coefficient_with_scattering_by_density_of_states_microvolt_per_K": {"900 K": -254}, "undoped_seebeck_coefficient_by_axis_microvolt_per_K": {"a": {"900 K": -314}, "b": {"900 K": -334}, "c": {"900 K": 677}}, "undoped_conductivity_over_relaxation_time_1e18_per_ohm_m_s": {"900 K": 0.00044}, "undoped_conductivity_over_relaxation_time_by_axis_1e18_per_ohm_m_s": {"a": {"900 K": 0.00052}, "b": {"900 K": 0.00074}, "c": {"900 K": 5.7e-05}}, "undoped_carriers_of_each_sign_per_cm3": {"900 K": 9200000000000000.0}, "fermi_level_below_the_valence_band_top_eV": {"300 K": [-0.1, -0.04, 0.03, 0.19], "600 K": [-0.27, -0.15, -0.02, 0.17], "900 K": [-0.45, -0.27, -0.09, 0.15]}, "conductivity_mass_in_electron_masses": {"300 K": [1.1, 1.1, 1.2, 1.6], "600 K": [1.3, 1.4, 1.4, 1.7], "900 K": [1.6, 1.6, 1.6, 1.9]}, "seebeck_mass_in_electron_masses": {"300 K": [1.6, 1.6, 1.8, 1.4], "600 K": [1.7, 1.7, 1.7, 1.5], "900 K": [1.6, 1.6, 1.6, 1.6]}, "highest_power_factor_over_relaxation_time_1e10_W_per_m_K2_s": {"300 K": 8.1, "600 K": 17, "900 K": 25}, "doping_at_that_power_factor_per_cm3": {"300 K": 2e+20, "600 K": 3e+20, "900 K": 5e+20}, "seebeck_coefficient_at_that_power_factor_microvolt_per_K": {"300 K": 138, "600 K": 166, "900 K": 169}, "gap_of_these_bands_eV": 1.64}, "structure": {"cell": {"a": 9.181, "b": 3.765, "c": 14.055}, "sites": [["Pb", "4c", 0.0249, 0.25, 0.1734], ["Hf", "4c", 0.1644, 0.25, 0.5492], ["S", "4c", 0.0107, 0.25, 0.3961], ["S", "4c", 0.1725, 0.25, 0.9911], ["S", "4c", 0.2696, 0.25, 0.7131]], "relaxed_in": "r²SCAN", "starting_structure": "a measured one from the Crystallography Open Database"}, "ground_state": {"method": "r²SCAN", "program": "dft", "energy_above_hull_meV_per_atom": 0, "magnetic_order": "none"}, "notes_on_the_results": {"notes": ["The bands have a gap of 1.64 eV, against a gap of 1.73 eV without spin–orbit coupling.", "The sums count the calculated bands' states within 1.2 eV of the band edges, with BoltzTraP2's limit on the Fermi function's argument (fd._FD_XMAX) set to 60. For the second set, our script finds the mean squared velocity at each energy in bins of 0.005 meV, on up to eight randomly shifted k-meshes.", "BoltzTraP2 interpolated the bands from 675 k-points that symmetry leaves distinct, and misses further points near the edges by about 1 meV. The crystal's lattice planes lie up to 14.1 Å apart, so each k-point near a band edge was put on a line of 16 across the zone, at right angles to those planes. As a check, the sums were repeated with lines of half as many, and with a Fourier series that is smoother from one line to the next, each time with other random shifts. That changes the given tables of Seebeck coefficients and conductivities by 4% or less, with a coefficient's size taken as at least 86 μV/K and at most 500. Any that it changes by over 5%, or doesn't give, is null, as is an axis's coefficient wherever its conductivity is. So is any mass or power factor that rests on one, or itself changes by over 10%, or whose best doping isn't settled.", "The undoped values hang on the gap, and the coefficient above all on the assumption that electrons and holes have the same relaxation time. At 900 K they hold only for a perfect crystal, since a real one's defects can outnumber so few carriers. At 300 and 600 K so few carriers cross the gap that they aren't given.", "The remaining notes are on the crystal's structure and ground state.", "Spin–orbit coupling narrows the gap in r²SCAN little, if at all. In our tests on such compounds of Pb, Bi or Po, that gap was typically 20 to 30% narrower than HSE06's, which may itself be too wide."]}, "run_times": {"this_property": ["r²SCAN+SOC single point with band energies, 3 runs (20 atoms, 20 k-points): from 35 s (bands at 24 k-points) to 2.7 min (bands at 140 k-points) on 16 vCPUs (Intel Xeon), summing to 5.0 min.", "r²SCAN+SOC single point with band energies, 3 runs (20 atoms, 20 k-points, bands at 148 k-points): 4.0 to 5.5 min each on 16 vCPUs (Intel Xeon), summing to 14 min.", "BoltzTraP2, band interpolation and Boltzmann transport, 3 runs (20 atoms, 18 bands): from 8 s (359 irreducible k-points) to 18 s (675 irreducible k-points) on 4 vCPUs (Intel Xeon), summing to 41 s.", "Together these used 5.0 vCPU-hours."]}}